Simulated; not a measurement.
{"formula": "Cs3Mg2CdCl9", "space_group": "P-3m1", "property": "spin–orbit splittings at the band edges", "method": {"name": "r²SCAN with spin–orbit coupling", "program": "dft", "known_error": "In our tests on 11 semiconductors with no atom heavier than tellurium, r²SCAN's split-off energies were typically 5% under the measured ones (in Carrier and Wei, arXiv:cond-mat/0403409), while its gaps are usually too narrow, and its spin splittings have had only one test against measurement (Sakano et al., arXiv:1205.3005)."}, "notes": ["The bands, and so the gap, were made self-consistent with spin–orbit coupling, with no atom moved.", "The crystal has an inversion, which with time reversal keeps every level twofold, so no band's spins are split.", "The remaining notes are on the crystal's structure and ground state.", "The gap of a halide in r²SCAN+rVV10 is typically 25 to 35% too narrow, by our tests."], "values": {"r²SCAN_gap_without_the_coupling_eV": 3.93, "r²SCAN_gap_with_the_coupling_eV": 3.9, "valence_top_at": "A", "conduction_bottom_at": "Γ", "valence_spin_splitting_meV": 0, "valence_spin_splitting_coefficient_α_eV_Å": 0, "conduction_spin_splitting_meV": 0, "conduction_spin_splitting_coefficient_α_eV_Å": 0}, "structure": {"cell": {"a": 7.208, "c": 8.835}, "sites": [["Cs", "1a", 0, 0, 0], ["Cs", "2d", "1/3", "2/3", 0.335], ["Mg", "2d", "1/3", "2/3", 0.8395], ["Cd", "1b", 0, 0, 0.5], ["Cl", "3e", 0.5, 0, 0], ["Cl", "6i", 0.1706, 0.8294, 0.6725]], "relaxed_in": "r²SCAN+rVV10", "starting_structure": "a calculated one from the Alexandria database"}, "ground_state": {"method": "r²SCAN+rVV10", "program": "dft", "energy_above_hull_meV_per_atom": 9, "magnetic_order": "none"}, "notes_on_the_results": {"notes": ["Without the coupling, the valence edge at A has three levels within 1.0 meV. With it, the second pair of levels there lies 1.1 meV lower than the first, and the third 68 meV lower. The closest fit to one threefold level has a split-off energy of 67 meV. That doesn't count as a value, since without the coupling another level lies only 207 meV beyond them, and may be among those pairs.", "Without the coupling, the conduction edge isn't a threefold level that lies clear of the other bands, so it gets no split-off energy."]}, "run_times": {"this_property": ["r²SCAN single point, 2 runs (15 atoms): 8 s (36 k-points) and 17 s (5×5×5 k-mesh) on 4 vCPUs (Intel Xeon).", "r²SCAN single point with band energies, 2 runs (15 atoms, 36 k-points): 7 s (bands at 6 k-points) and 16 s (bands at 25 k-points) on 4 vCPUs (Intel Xeon).", "r²SCAN+SOC single point with band energies (15 atoms, 36 k-points, with a search for the band edges over many further k-points): 15 s on 16 vCPUs (Intel Xeon).", "Together these used 7.2 vCPU-minutes."]}}